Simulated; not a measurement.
{"what": "The least recoil energy that knocks HfF off a surface, as in sputtering and in the ion step of plasma atomic layer etching", "surface": "bare monoclinic HfO₂(-111), then modified (O replaced by 2 F: 1 in the cell, or 0.8 per nm²)", "kick": "It's given to the group HfF, led by its Hf, with ligands that it shared with its neighbours, along the outward normal. All its atoms get the same velocity, whereas a real collision usually hits one. Of a recoil of the Hf alone, only 90% would be the motion of the group as a whole, so its threshold could be quite different.", "series": "Other records change the material, its ending, the modifier, its coverage, the kicked atoms or the angle.", "method": "Born–Oppenheimer molecular dynamics in plane-wave PAW DFT, with r²SCAN in VASP, a cutoff of 400 eV and no dipole correction. It has Γ alone, Gaussian smearing of 0.08 eV, whose free energy it follows, and the PAW files F, Hf_pv and O.", "search": "The kicked atoms are given one common velocity, and the rest start still, at 0 K. Velocity Verlet moves them on VASP's forces, with no thermostat and a time step that keeps each move under about 0.1 Å. As bonds stretch, the electrons are solved again from spin-polarised starts, and a lower state is taken. A trial near the threshold then goes back to about where that state became the lower. The energy that it still gains is added to the outward motion of the kicked atoms and their ligands. A trial ends once the leading atom has turned back, or has come clear, with whatever it carries, by 2.5 Å more than the covalent radii's sum and at least 4 Å, or by 0.8 Å less once it's over the whole slab and pulled by under 0.2 eV/Å. One that does neither in 1.6 ps or 700 steps, or that nears the slab's next image, counts as not leaving. One that is clear counts as leaving if it has energy to spare. That is its kinetic energy along the normal, less the binding that remains and the numerical drift of the total energy, of which a hot molecule, or one with atoms that weren't kicked, is charged only its rise's share. The binding comes from the slab and the fragment calculated apart, each neutral and as it stands. Kicks are tried until one that takes it off and one that doesn't lie within 6%. That assumes that a stronger kick never does less, which can fail where the atom runs into others or can take them with it. Where that seemed likely, a weaker kick was tried too.", "limits": "This is one site and one direction, and counts only the first flight. What leaves is taken to be neutral, and the electrons stay in their lowest state that was found. Their total spin is free to change, which a real flight may be too quick for, and would then cost more. There are no vibrations, which would spread the threshold, and no spin–orbit coupling, which would lower it for a heavy open-shell atom. It isn't the ion energy at which sputtering begins, since an ion passes on only part of its energy, and that has to be turned outwards.", "check_against_measurements": "Three thresholds in r²SCAN were checked against electron-beam damage. A threshold's largest part is the energy to free an atom, which was checked by 24 elements' cohesive energies, without zero-point or spin–orbit terms. In r²SCAN those are a mean of 0.36 eV (6%) off, and the differences between elements 0.51 eV (25%), of which 94% have the right sign. The three thresholds meet the marks that were set beforehand, and those differences miss theirs, of 20%. Neither check has a surface of this sort, so it's unchecked.", "slab": "Hf₃₆F₂O₇₁, over 131 Å². The slab was cut from the bulk crystal, with 3 trilayers, of which the lowest is held. Its back is bare and relaxed. The modified layer is the lowest, in r²SCAN+rVV10 in our DFT code, of those that learned potentials proposed after 5,792 trial structures. A plasma leaves a layer that is less ordered, and often thicker. Its lattice is r²SCAN+rVV10's, from our DFT code. Its free atoms were relaxed in r²SCAN in VASP, to a largest force of 0.04 eV/Å.", "threshold_in_r²SCAN": {"eV": 22.0, "between_eV": [21.56, 22.75], "found": "where the spare energy vanishes, by interpolation", "the_Hf_leaves_just_above_it_as": "HfFO₂"}, "doubts": ["Some of these results are doubtful; see the notes after them."], "the_kicked_atoms": {"about": "In r²SCAN, before the kick. Bonds are judged by distance, up to 1.25 times the covalent radii's sum, but none is counted between a compound's cations, and only one for an H on a non-metal. Bader's charges scatter by about 0.1 e between like atoms.", "kicked_mass_Da": 197.5, "depth_of_the_Hf_under_the_highest_atom_Å": 1.59, "bonds_to_the_rest_Å": {"Hf–O": [2.04, 2.14, 2.15, 2.19, 2.22, 2.25], "F–Hf": [2.78, 2.81]}, "bonds_within_the_group_Å": {"Hf–F": [2.02]}, "Bader_charges_e": {"the_kicked_Hf": 2.66, "the_whole_group": 1.9, "mean_of_the_atoms_that_hold_it": {"Hf": 2.64, "O": -1.31}}, "the_slab's_gap_on_these_k_points_eV": 4.59}, "frozen_removal_energy": {"about": "The energy to take the kicked atoms far away with every atom frozen, theirs and the slab's, as single points on the r²SCAN structure. The slab and the free atoms are each neutral, and each the lowest that a few starting spins led to. The other methods start from r²SCAN's electronic states, and only rVV10 has long-range dispersion. Nothing relaxes, so it's more than a desorption energy.", "eV": {"r²SCAN": 20.1, "r²SCAN+rVV10": 20.51, "PBEsol": 19.72, "RPBE": 17.39, "HSE06": 20.19}, "the_methods": "agree that it costs energy", "spread_eV": 3.13, "spread_%_of_r²SCAN's": 15.6, "moments_in_r²SCAN_μB": {"free HfF": 1, "the slab that is left": 3.0}}, "trials_in_r²SCAN": [{"kick_eV": 21.56, "outcome": "HfFO₂ comes clear, but would fall back", "after_fs": 308, "steps_calculated": 125, "highest_rise_of_the_group's_centre_Å": 5.89, "binding_that_remains_eV": 0.86, "spare_eV": -0.41, "gained_by_changes_of_spin_state_eV": 0.03, "drift_of_the_total_energy_%_of_the_kick": 3.6}, {"kick_eV": 22.75, "outcome": "HfFO₂ leaves", "after_fs": 263, "steps_calculated": 105, "highest_rise_of_the_group's_centre_Å": 6.11, "binding_that_remains_eV": 1.11, "spare_eV": 0.64, "drift_of_the_total_energy_%_of_the_kick": 3.1}, {"kick_eV": 28.44, "outcome": "HfFO₂ leaves", "after_fs": 170, "steps_calculated": 86, "highest_rise_of_the_group's_centre_Å": 6.02, "kinetic_energy_along_the_normal_eV": 8.78, "binding_that_remains_eV": 1.28, "spare_eV": 7.1, "gained_by_changes_of_spin_state_eV": 0.02, "drift_of_the_total_energy_%_of_the_kick": 1.8}], "the_slowest_flight_that_left": {"about": "In r²SCAN, after the kick of 22.75 eV. The rise, the kinetic energy and the pull are along the normal, for the centre of mass of the kicked atoms with any ligands that hung on them, less any that have broken away. Their moment is that within the PAW spheres, which hold only part of it.", "columns": ["fs", "rise_Å", "kinetic_energy_eV", "the_cell's_potential_energy_eV", "pull_back_eV_per_Å", "moment_μB"], "rows": [[12.67, 0.59, 20.84, 1.73, 5.17, 0.0], [22.8, 1.03, 18.3, 3.36, 6.17, 0.0], [35.78, 1.55, 14.93, 5.39, 6.5, 0.0], [49.22, 2.04, 12.0, 7.02, 5.24, 0.0], [64.9, 2.55, 9.76, 8.98, 4.03, 0.0], [82.01, 3.04, 7.3, 11.1, 6.03, 0.0], [101.75, 3.52, 4.76, 13.02, 3.57, 0.0], [127.65, 4.03, 3.44, 14.2, 0.74, 0.0], [153.57, 4.51, 3.54, 15.48, 2.34, 0.0], [183.97, 5.02, 2.58, 16.21, -0.25, 0.0], [218.18, 5.51, 1.74, 16.68, -1.67, 0.0], [256.99, 6.04, 1.73, 16.3, -0.79, 0.0]], "hardest_pull_eV_per_Å": 6.6, "at_a_rise_of_Å": 1.47, "as_HfFO₂_comes_clear": {"angle_from_the_normal_deg": 21, "kinetic_energy_of_its_sideways_motion_eV": 0.31, "kinetic_energy_of_its_rotation_and_vibration_eV": 0.76, "kinetic_energy_of_the_slab_eV": 3.6, "largest_move_of_an_atom_of_the_slab_Å": 0.71}}, "tests_of_the_method": {"The frozen removal energy in r²SCAN on a shifted 2×2 mesh": {"eV": 20.12, "difference_eV": 0.02, "difference_%": 0.1}}, "structure": {"about": "In Å, with atoms counted from 0.", "cell": [[11.87, 0.0, 0.0], [-4.945, 11.033, 0.0], [0.0, 0.0, 23.0]], "symbols": ["O", "O", "O", "O", "O", "O", "O", "O", "O", "Hf", "Hf", "Hf", "O", "O", "O", "Hf", "Hf", "Hf", "Hf", "Hf", "Hf", "O", "O", "O", "Hf", "Hf", "Hf", "O", "O", "O", "O", "O", "O", "O", "O", "O", "O", "O", "O", "O", "O", "O", "O", "O", "O", "Hf", "Hf", "Hf", "O", "O", "O", "Hf", "Hf", "Hf", "Hf", "Hf", "Hf", "O", "O", "O", "Hf", "Hf", "Hf", "O", "O", "O", "O", "O", "O", "O", "O", "O", "O", "O", "O", "O", "O", "O", "O", "O", "O", "Hf", "Hf", "Hf", "O", "O", "O", "Hf", "Hf", "Hf", "Hf", "Hf", "Hf", "O", "O", "O", "Hf", "Hf", "Hf", "O", "O", "O", "O", "O", "O", "O", "O", "F", "F"], "positions": [[-3.286, 10.529, 2.0], [2.319, 6.852, 2.0], [7.924, 3.174, 2.0], [4.985, 4.093, 2.448], [10.59, 0.416, 2.448], [-0.62, 7.771, 2.448], [4.385, 0.5, 2.553], [5.045, 7.855, 2.553], [-1.22, 4.177, 2.553], [-1.768, 9.662, 2.904], [3.837, 5.984, 2.904], [9.442, 2.306, 2.904], [2.559, 4.306, 2.949], [8.164, 0.628, 2.949], [-3.046, 7.983, 2.949], [3.79, 2.556, 3.16], [4.451, 9.911, 3.16], [-1.815, 6.234, 3.16], [0.645, 3.773, 3.445], [6.25, 0.095, 3.445], [6.91, 7.45, 3.445], [1.771, 1.988, 3.136], [2.431, 9.343, 3.136], [8.036, 5.665, 3.136], [0.579, 0.316, 3.425], [1.239, 7.671, 3.425], [6.844, 3.994, 3.425], [5.826, 2.098, 3.943], [6.486, 9.454, 3.943], [0.221, 5.776, 3.943], [0.09, 9.564, 4.154], [5.695, 5.886, 4.154], [-0.571, 2.208, 4.154], [-2.697, 10.416, 4.492], [2.908, 6.738, 4.492], [8.513, 3.06, 4.492], [3.738, 2.901, 5.114], [4.394, 10.26, 5.131], [-1.863, 6.575, 5.126], [1.03, 3.854, 5.49], [6.641, 0.176, 5.495], [7.298, 7.541, 5.49], [0.232, 0.272, 5.727], [0.897, 7.633, 5.73], [6.482, 3.944, 5.726], [5.503, 2.021, 6.034], [6.135, 9.391, 6.023], [-0.12, 5.703, 6.022], [4.217, 0.424, 6.165], [4.874, 7.793, 6.18], [-1.385, 4.111, 6.204], [0.376, 9.604, 6.267], [5.987, 5.925, 6.275], [-0.307, 2.253, 6.275], [-2.656, 10.877, 6.462], [2.943, 7.236, 6.495], [8.519, 3.532, 6.489], [-1.564, 9.027, 6.576], [4.052, 5.354, 6.598], [9.649, 1.677, 6.556], [2.779, 3.773, 6.701], [8.364, 0.111, 6.769], [-2.844, 7.426, 6.736], [1.759, 1.829, 7.036], [2.432, 9.212, 7.057], [8.038, 5.518, 7.02], [1.621, 5.611, 7.253], [7.229, 1.929, 7.267], [-3.983, 9.283, 7.266], [4.435, 2.813, 7.595], [5.185, 10.257, 7.635], [-1.075, 6.571, 7.626], [0.422, 10.126, 8.267], [6.059, 6.516, 8.247], [-0.234, 2.725, 8.306], [-2.37, 10.955, 8.576], [3.228, 7.257, 8.6], [8.901, 3.559, 8.568], [2.416, 3.687, 8.795], [8.045, 0.061, 8.868], [-3.164, 7.368, 8.822], [1.509, 1.724, 9.177], [2.098, 9.168, 9.327], [7.658, 5.457, 9.346], [0.287, 0.146, 9.636], [0.896, 7.48, 9.606], [6.388, 3.869, 9.171], [1.998, 5.686, 9.298], [7.627, 2.086, 9.449], [-3.578, 9.365, 9.307], [4.471, 3.269, 9.536], [5.17, 10.597, 9.593], [-1.113, 6.913, 9.58], [5.703, 1.562, 9.889], [6.405, 8.849, 9.867], [0.11, 5.118, 9.85], [-0.488, 10.865, 9.856], [5.09, 7.184, 9.827], [-1.315, 3.488, 9.81], [-1.705, 8.995, 10.17], [3.871, 5.287, 10.161], [9.711, 1.553, 10.092], [3.251, 1.696, 10.263], [3.953, 9.051, 10.28], [-2.299, 5.385, 10.231], [1.01, 9.99, 10.746], [6.553, 6.237, 10.744], [8.07, 3.247, 11.038], [0.396, 2.613, 10.759]], "held_atoms": [0, 1, 2, 3, 4, 5, 6, 7, 8, 9, 10, 11, 12, 13, 14, 15, 16, 17, 18, 19, 20, 21, 22, 23, 24, 25, 26, 27, 28, 29, 30, 31, 32, 33, 34, 35], "kicked_atoms": [88, 107], "direction_of_the_kick": [0, 0, 1], "moves_of_over_0.2_Å_by_the_end_of_the_trial_at_22.75_eV": {"O 48": [0.06, 0.03, 0.24], "O 70": [0.04, -0.22, -0.08], "O 73": [-0.02, -0.41, 0.11], "O 74": [-0.08, 0.04, 0.22], "O 75": [-0.19, 0.03, 0.16], "O 77": [0.26, 0.07, 0.12], "O 78": [-0.09, -0.12, 0.24], "O 79": [0.29, -0.3, 0.11], "Hf 81": [-0.34, -0.02, 0.08], "Hf 83": [-0.06, -0.11, 0.28], "O 84": [-0.17, -0.09, 0.11], "O 85": [0.04, 0.0, 0.27], "O 86": [-0.07, 0.0, 0.71], "Hf 88": [-0.92, 0.78, 6.18], "Hf 91": [0.11, -0.48, -0.1], "O 93": [-0.12, 0.94, 4.45], "O 94": [0.11, -0.27, -0.23], "Hf 96": [0.03, -0.31, 0.2], "Hf 97": [-0.11, -0.34, 0.18], "Hf 98": [0.04, 0.35, 0.25], "O 99": [0.02, -0.1, 0.19], "O 101": [-1.94, 2.71, 5.13], "O 102": [0.55, -0.33, 0.19], "O 103": [0.09, -0.36, 0.17], "O 104": [-0.03, 0.15, 0.3], "O 105": [0.19, 0.06, 0.14], "O 106": [0.12, 0.1, 0.22], "F 107": [-0.09, -1.58, 5.55], "F 108": [-0.29, -0.08, 0.26]}}, "notes_on_the_results": {"doubts": ["At 22.75 eV, HfFO₂ came clear with no moment, though it has an odd number of electrons when neutral. So it's probably an ion there, and the binding that remains, 1.11 eV (5% of the kick), includes the cost of making it neutral. As an ion, it may leave after a weaker kick."]}, "run_times": ["r²SCAN relaxation in VASP (109 atoms): 504 s on 32 vCPUs (Intel Xeon).", "single point in VASP (r²SCAN), 7 runs (105 to 109 atoms): 157 to 1,954 s each on 32 vCPUs (AMD EPYC, Intel Xeon).", "single points of a free atom or molecule in VASP, in several spin states (r²SCAN), 4 runs (2 to 4 atoms): 142 to 223 s each on 16 vCPUs (Intel Xeon).", "a leg of a r²SCAN trajectory in VASP, 7 runs (109 atoms): 1,008 to 5,846 s each on 32 vCPUs (AMD EPYC, Intel Xeon).", "single points in VASP (r²SCAN, r²SCAN+rVV10, PBEsol, RPBE), 2 runs (107 to 109 atoms): 165 to 732 s each on 32 vCPUs (AMD EPYC).", "single points of a free atom or molecule in VASP, in several spin states (r²SCAN, r²SCAN+rVV10, PBEsol, RPBE) (2 atoms): 192 s on 16 vCPUs (Intel Xeon).", "r²SCAN single point in VASP, with Bader's charges by critic2 (109 atoms): 165 s on 32 vCPUs (Intel Xeon).", "single points in VASP (r²SCAN, HSE06), 2 runs (107 to 109 atoms): 910 to 3,100 s each on 32 vCPUs (AMD EPYC).", "single points of a free atom or molecule in VASP, in several spin states (r²SCAN, HSE06) (2 atoms): 228 s on 16 vCPUs (AMD EPYC)."]}